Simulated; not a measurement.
{"formula": "CoSb3", "space_group": "Im-3", "property": "dielectric response", "method": {"name": "r²SCAN perturbation theory, at 0 K", "program": "dft"}, "notes": ["In our tests on crystals that have gaps under 1.5 eV and no Pb or Bi, the electronic permittivity was up to 40% off.", "The indices and the reflectance, at normal incidence, hold well below the gap and above the vibrations, and the polarisability is by Clausius and Mossotti's relation.", "Tensors have x along a and y in the plane of a and b, and a Born tensor is that of the atom at its site's listed position, with a row for each direction of the field.", "The listed frequencies are harmonic, at Γ and transverse, with each degenerate set given once. Stability away from Γ wasn't calculated.", "The values leave out spin–orbit coupling."], "caution": "Some of these results are doubtful; see the notes after them.", "values": {"static_permittivity": 33.9, "electronic_permittivity": 26.5, "ionic_permittivity": 7.34, "refractive_index": 5.15, "principal_refractive_indices": [5.152, 5.152, 5.152], "birefringence": 0.0, "reflectance_below_the_gap": 0.455, "electronic_polarisability_Å3_per_formula_unit": 19.8, "static_permittivity_tensor": [[33.9, 0, 0], [0, 33.9, 0], [0, 0, 33.9]], "electronic_permittivity_tensor": [[26.5, 0, 0], [0, 26.5, 0], [0, 0, 26.5]], "born_charges_e": [{"site": "Co", "mean": -5.89, "tensor": [[-5.89, 0.67, 0.24], [0.24, -5.89, 0.67], [0.67, 0.24, -5.89]]}, {"site": "Sb", "mean": 1.96, "tensor": [[1.54, 0, 0], [0, 2.34, -0.63], [0, -0.43, 2.01]]}], "infrared_active_frequencies_cm-1": [82, 122, 145, 176, 243, 252, 268], "permittivity_that_each_adds": [0.08, 1.61, 0.21, 0.05, 3.21, 0.69, 1.49], "other_optical_frequencies_cm-1": [87, 112, 116, 134, 134, 151, 152, 179, 179, 186, 248, 260], "highest_polar_longitudinal_frequency_cm-1": 282}, "measured": ["The measured highest zone-centre phonon that isn't an LO mode is 275 cm⁻¹ (quoted by Veithen and Ghosez, arXiv:cond-mat/0406418, 2004).", "The measured electronic permittivity is 25.6 (quoted by Veithen and Ghosez, arXiv:cond-mat/0406418, 2004).", "A measured frequency includes anharmonicity, which a harmonic one leaves out, and a mode that the measurement doesn't see can lie higher.", "Measured: electronic permittivity 25.6 (far-infrared reflectivity).", "Measured: electronic permittivity 25 (skutterudite, approximate value).", "Measured: highest zone-centre phonon 275 cm⁻¹ (skutterudite, infrared-active Fu mode, far-infrared reflection).", "Measured: highest zone-centre phonon 275 cm⁻¹ (infrared reflectivity).", "Measured: highest zone-centre phonon 275 cm⁻¹ (skutterudite, highest infrared-active F_u mode, far-infrared spectroscopy)."], "structure": {"cell": {"a": 9.056}, "sites": [["Co", "8c", 0.25, 0.25, 0.25], ["Sb", "24g", 0, 0.1586, 0.334]], "relaxed_in": "r²SCAN", "starting_structure": "a measured one from the Crystallography Open Database"}, "ground_state": {"method": "r²SCAN", "program": "dft", "energy_above_hull_meV_per_atom": 0, "magnetic_order": "none"}, "notes_on_the_results": {"notes": ["The k-mesh may be coarse for the vibrations. It wasn't refined further, since a small error in their forces would change the static permittivity by under 4%.", "The least direct gap is only 0.43 eV in r²SCAN, whose gaps are usually too narrow, so the electronic permittivity and the figures that grow with it may be too large. In our tests r²SCAN's ε∞ was 7% above measurement in GaAs, but 29% in Cu₂O, whose band edge has d states.", "Of the 7.34 that the ions add to the mean permittivity, 3.21 comes from the vibration at 243 cm⁻¹ (kinetic energy 87% Co and 13% Sb), 1.61 from that at 122 cm⁻¹ (91% Sb) and 1.49 from that at 268 cm⁻¹ (86% Co and 14% Sb). The polar vibrations' mean frequency, weighted by what each adds and taken over inverse squares, is 187 cm⁻¹. That leaves out those under 122 cm⁻¹, which together add only 0.08.", "The lowest optical vibration's kinetic energy is 99% Sb, and the highest one's 86% Co and 14% Sb.", "The structure's symmetry forbids piezoelectricity.", "The remaining notes are on the crystal's structure and ground state.", "In r²SCAN, a gap as narrow as this crystal's is often half the real one, or less."], "on_the_method": {"known_error": "In our tests against measurements, in r²SCAN, electronic permittivities over 5, in transition metals' compounds, were typically 16% too high (12 crystals), and static ones from 20 to 40 were 16% off (20, mostly measured at room temperature)."}}, "run_times": {"this_property": ["r²SCAN DFPT Γ-point phonons, permittivity and Born charges with their ground state (16 atoms, 5×5×5 k-mesh, 9×9×9 k-mesh for the density and further k-points of its own for the field's response): 2.6 min on 16 vCPUs (AMD EPYC)."]}}